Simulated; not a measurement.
{"formula": "ScZr2Cu4Si4", "space_group": "Immm", "property": "optical response and colour of a metal", "method": {"name": "r²SCAN", "program": "dft", "known_error": "In our tests on 21 metals, its reflectance near 633 nm missed the measured one by 4 percentage points in the median, but by 19 to 28 in copper, TiN and AuAl₂, and in an earlier test by 38 in VN."}, "notes": ["The spectrum is that of independent particles, without local fields or spin–orbit coupling. The free electrons' damping isn't calculated, but taken as 0.1 eV. The transitions between bands are smeared by 0.1 eV, and their lifetimes, which would smooth peaks and dips, are left out.", "A reflectance is a flat surface's at normal incidence, and the colour is that of its mirror reflection in daylight. They and ε are means over polarisations. The film is free-standing and has that mean ε, and the sunlight is AM1.5G. The sphere is far smaller than the wavelength, and a value for a range is a mean over photon energy.", "r²SCAN puts the filled d bands of Cu too high, so any transitions from them begin too low, in a true metal by some tenths of an eV.", "The lowest plasmon is taken as the first energy at which ε₁ rises through zero with an ε₂ under 2, or under 5 if that zero is sharp. The strongest peak of energy loss can lie far higher. Over 8 eV ε₁ often grazes zero, so the plasmon can be many eV wide, and another zero could have counted. Its energy hasn't been tested against measurement."], "structure": {"cell": {"a": 3.937, "b": 6.388, "c": 13.048}, "sites": [["Sc", "2a", 0, 0, 0], ["Zr", "4j", 0.5, 0, 0.3754], ["Cu", "8l", 0, 0.3073, 0.329], ["Si", "4h", 0, 0.1904, 0.5], ["Si", "4i", 0, 0, 0.2155]], "relaxed_in": "r²SCAN", "starting_structure": "a calculated one from the Open Quantum Materials Database"}, "values": {"unscreened_plasma_energy_of_free_electrons_eV": 3.25, "least_unscreened_plasma_energy_over_polarisations_eV": 2.53, "polarisation_of_plasmon_and_onset": "along b", "lowest_plasmon_eV": 16.98, "interband_onset_eV": null, "reflectance_percent": {"450 nm": 51, "550 nm": 50, "633 nm": 51, "650 nm": 51}, "permittivity_at_633_nm": {"ε1": 9.0, "ε2": 22}, "interband_ε2": {"0.5 eV": 49, "0.75 eV": 21, "1 eV": 18, "1.25 eV": 18, "1.5 eV": 21, "2 eV": 22, "3 eV": 18, "5 eV": 10}, "colour_CIELAB": {"L*": 76, "a*": 1, "b*": -1, "C*": 1}, "sunlight_absorbed_by_an_opaque_piece_percent": 48, "daylight_through_a_10_nm_film_percent": 21, "width_of_hyperbolic_range_eV": 0.0, "absorption_of_a_small_sphere_in_water_um2_per_um3": {"400 to 700 nm": 11, "700 to 1350 nm": 4.7}, "mean_interband_ε2_from_800_to_2500_nm": 23}, "ground_state": {"method": "r²SCAN", "program": "dft", "energy_above_hull_meV_per_atom": 16, "magnetic_order": "none"}, "notes_on_the_results": {"notes": ["The free electrons' plasma energy is 3.25 eV (3.2 along a, 3.9 along b and 2.5 along c). The plasmon is given for light polarised along b, where the crystal conducts best. That polarisation's ε₁ first rises through zero at 1.01 eV, but with an ε₂ of 21 that is too damped to count as a plasmon. The lowest zero that is sharp, or has little loss, is the plasmon at 16.98 eV.", "Up to 8 eV, the mean ε₂ of the transitions between bands has a local peak of 22 at 1.9 eV. For light polarised along b, the ε₂ of the transitions between bands is already over 1 at 0.3 eV, the lowest energy that is looked at, so no onset is given. A clear window, in which it stays under 1 just above the plasmon, is looked for only where the plasmon lies under 5 eV.", "At 633 nm, depending on the polarisation, it reflects 52% along a, 47% along b and 54% along c, a contrast of 7 points.", "The absorption of a small sphere of it in water has no strong, clear peak between 0.5 and 5 eV, but rises to 48 μm² per μm³ by 5 eV. The sphere's plasmon needs ε₁ near −3.5 and a small ε₂.", "From 3.98 eV to 5.49 eV, ε₁ is negative for one polarisation and positive for another, and that is the widest of several such stretches. But to count as hyperbolic it has to be larger in size than ε₂ in both, and no such range is 0.05 eV wide. Within that stretch it comes nearest at 5.26 eV, where ε is −1.3 + 9.8i along a, 2.8 + 9.4i along b and −2.8 + 9.7i along c."]}, "run_times": {"this_property": ["r²SCAN single point with independent-particle optics (11 atoms, 432 k-points, 131 bands, k·p interpolation between the k-points): 2.1 min on 4 vCPUs (AMD EPYC)."]}}